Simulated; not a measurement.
{"formula": "FeCoGa2", "space_group": "P4/mmm", "property": "optical response and colour of a metal", "method": {"name": "r²SCAN", "program": "dft", "known_error": "In our tests on 21 metals, its reflectance near 633 nm missed the measured one by 4 percentage points in the median, but by 19 to 28 in copper, TiN and AuAl₂, and in an earlier test by 38 in VN."}, "notes": ["The spectrum is that of independent particles, without local fields or spin–orbit coupling. The free electrons' damping isn't calculated, but taken as 0.1 eV. The transitions between bands are smeared by 0.1 eV, and their lifetimes, which would smooth peaks and dips, are left out.", "A reflectance is a flat surface's at normal incidence, and the colour is that of its mirror reflection in daylight. They and ε are means over polarisations. The film is free-standing and has that mean ε, and the sunlight is AM1.5G. The sphere is far smaller than the wavelength, and a value for a range is a mean over photon energy.", "These are the figures of the magnetic order that is given, and can change much with that order. The plasma energy and colour can be far off if the moments are false.", "The lowest plasmon is taken as the first energy at which ε₁ rises through zero with an ε₂ under 2, or under 5 if that zero is sharp. The strongest peak of energy loss can lie far higher. Over 8 eV ε₁ often grazes zero, so the plasmon can be many eV wide, and another zero could have counted. Its energy hasn't been tested against measurement.", "The remaining notes are on the crystal's structure and ground state.", "r²SCAN puts the magnetic metals Cr, Fe and Co too low in energy beside many of their compounds, so one that has been made can seem unstable, most of all where that element is among its competing phases.", "r²SCAN can give a metal moments that are too large, or that the real one lacks, and can choose the wrong order."], "caution": "The crystal's structure or ground state is in some doubt; see the notes after the results.", "values": {"unscreened_plasma_energy_of_free_electrons_eV": 3.16, "polarisation_of_plasmon_and_onset": "none, as they are those of the mean ε", "lowest_plasmon_eV": 18.99, "interband_onset_eV": null, "reflectance_percent": {"450 nm": 42, "550 nm": 41, "633 nm": 50, "650 nm": 51}, "permittivity_at_633_nm": {"ε1": -0.73, "ε2": 14}, "interband_ε2": {"0.5 eV": 39, "0.75 eV": 42, "1 eV": 44, "1.25 eV": 31, "1.5 eV": 24, "2 eV": 13, "3 eV": 11, "5 eV": 12}, "plasmonic_quality_−ε1/ε2_at_633_nm": 0.05, "colour_CIELAB": {"L*": 71, "a*": 6, "b*": 2, "C*": 7}, "sunlight_absorbed_by_an_opaque_piece_percent": 47, "daylight_through_a_10_nm_film_percent": 35, "width_of_hyperbolic_range_eV": 0.0, "absorption_of_a_small_sphere_in_water_um2_per_um3": {"400 to 700 nm": 17, "700 to 1350 nm": 5.3}, "mean_interband_ε2_from_800_to_2500_nm": 37}, "structure": {"cell": {"a": 4.188, "c": 2.751}, "sites": [["Fe", "1a", 0, 0, 0], ["Co", "1c", 0.5, 0.5, 0], ["Ga", "2e", 0, 0.5, 0.5]], "relaxed_in": "r²SCAN", "starting_structure": "a calculated one from the Open Quantum Materials Database"}, "ground_state": {"method": "r²SCAN", "program": "dft", "energy_above_hull_meV_per_atom": 128, "magnetic_order": "antiferromagnetic"}, "notes_on_the_results": {"notes": ["The mean ε₁ first rises through zero at 0.44 eV, but with an ε₂ of 47 that is too damped to count as a plasmon. The lowest zero that is sharp, or has little loss, is the plasmon at 18.99 eV.", "Up to 8 eV, the mean ε₂ of the transitions between bands has local peaks of 47 at 0.9 eV and 17 at 6.3 eV. It is already over 1 at 0.3 eV, the lowest energy that is looked at, so no onset is given. A clear window, in which it stays under 1 just above the plasmon, is looked for only where the plasmon lies under 5 eV.", "At 633 nm, by axis, ε is 0.73 + 15i across c and −3.7 + 12i along c. Depending on the polarisation, it reflects 48% across c and 52% along c, a contrast of 4 points.", "The absorption of a small sphere of it in water has no strong, clear peak between 0.5 and 5 eV. The sphere's plasmon needs ε₁ near −3.5 and a small ε₂.", "From 1.88 eV to 2.22 eV, ε₁ is negative for one polarisation and positive for another, and that is the widest of several such stretches. But to count as hyperbolic it has to be larger in size than ε₂ in both, and no such range is 0.05 eV wide. Within that stretch it comes nearest at 2.12 eV, where ε is 2.4 + 14i across c and −1.7 + 9.4i along c.", "The remaining notes are on the crystal's structure and ground state.", "Another structure of this formula, one from the Materials Project in space group P4/mmm too but with its atoms arranged differently, lies 35 meV per atom below the crystal."]}, "run_times": {"this_property": ["r²SCAN single point with independent-particle optics (8 atoms, 2,048 k-points, 52 empty bands, k·p interpolation between the k-points, spin-polarised): 18 min on 16 vCPUs (AMD EPYC)."]}}